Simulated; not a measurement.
{"material": "amorphous SiO₂/largely crystalline HfO₂ with an oxide layer of Lu, at 3.6×10¹⁴ cations/cm²", "family": "thinner and thicker dipole layers between amorphous silica and largely crystalline hafnia", "design": {"dopant": "Lu", "codopant": null, "share": 50, "cations": 4}, "added_cations_1e14_per_cm2": {"Lu": 3.63}, "method": "Learned potentials made this structure. NEP89 quenched the two films, and PET-MAD relaxed them, and then, with every mass set to 25 u, melted the middle of the stack at 5000 K, held it at 3200 K for 4.5 ps, cooled it to 1400 K in 9 ps and then to 100 K, and relaxed it. r²SCAN at 500 eV (PAW, Γ point, dipole correction) then relaxed it for up to 12 steps, towards 0.12 eV/Å. Atoms tagged 0 stayed where the potentials put them, and those tagged 2 moved as one body. The undoped stacks' and crystalline oxides' values were calculated beforehand in the DFT code, with the same PAW files. A threshold shift is the vacuum step of a blank, which is the same stack with a layer of HfO₂, less this stack's. The blank's layer has as many cations as this one. What HSE06 adds to the blank is taken from a blank with eight. No cell was tested for whether bonds still join the silica to the hafnia.", "check_against_measurements": "At this dose the method failed its check. With La, Al and Y, mean shifts from the blank were 0.165 V off, where predicting no shift gives 0.166, though the three came out in the measured order. From the stack with no layer, which wasn't the check's zero, they were 0.05 V off. The measured values were interpolated or scaled from other doses, and the other elements and quantities are unchecked at this one. No measured shift was compared for Lu.", "limits": "There is no silicon channel, gate metal or fixed charge, and the layer was put at the interface by hand. The potentials have no explicit long-range electrostatics. PET-MAD's energies favour large dipoles more than r²SCAN's do, so it probably exaggerates differences between layers. The slab's free faces can set its gap. The melt's height is fixed by an assumed volume for each oxide, which the added thickness mostly repeats.", "note": "This is one small glass. Its step scatters from glass to glass by 0.6 to 1.2 V, depending on the layer, so only the mean of many is a prediction. A state's shares are as the DFT code divides it among the atoms, and another division would give other shares.", "zero_of_the_shifts": "The blank only adds HfO₂ to HfO₂, which should shift nothing, yet its vacuum step lies 0.21 ± 0.05 V from that of the stack with no layer, for an unknown cause. So the zero of these shifts is unsure by about that much, and those from the blank were mostly more negative than the measured ones. This layer's mean shift is negative from the blank and positive from the stack with no layer, so the calculation doesn't show which way it moves a threshold.", "threshold_shift_of_all_cells_V": {"mean": -0.047, "standard_error": 0.087, "cells": 128, "mean_from_the_stack_with_no_layer": 0.166}, "r2SCAN": {"vacuum_step_hafnia_less_silica_eV": 0.18, "slab_gap_eV": 3.526, "highest_filled_state_shares": {"Si": 0.0, "O": 0.94, "Hf": 0.06, "Lu": 0.0}, "lowest_empty_state_shares": {"Si": 0.02, "O": 0.41, "Hf": 0.57, "Lu": 0.0}, "threshold_shift_V": -2.349, "largest_force_left_eV_per_angstrom": 0.088, "dopants": {"Lu": {"effective_coordination_number": 5.19, "oxygen_bond_angstrom": 2.218, "share_of_its_oxygens_on_Si": 0.76, "share_of_its_oxygens_on_Hf": 0.53}}, "Si_O_Si_bridges": 37, "oxygens_on_one_Si": 21, "O_O_bonds": 0}, "structure_from_the_learned_potentials": {"cell_angstrom": [10.5, 10.5, 28.0], "elements": "Si Si O O Si O Si O Si Si O O O O O O Si O O Si O O Si O O O O O Si O O O O Si O O Si Si O O Si O Si Si O O Si Si O O O O O O Si O O O O O O O Si O O Si O Si Si O O Si O O O O O O Hf O Hf O O O Hf O O O O O O O Hf O O Hf O O O Hf O Hf Hf Hf Hf O Hf O Hf Hf O Hf O O O O O Hf O O Hf Hf O O Hf Hf O O O O O O O O O Hf Hf O O O Hf O Hf Hf Lu Lu O Lu O O O Lu O O", "tags": "0101000011100001110111100100111111100110000111000101011000111001111011102221111221112111112212221111212212212112212121122121211112111222112111121111111111", "positions_angstrom": [[4.026, 0.804, 6.034], [7.513, 0.237, 13.627], [7.85, 9.579, 5.187], [0.368, 6.113, 11.553], [6.425, 9.243, 5.945], [7.815, 1.216, 8.401], [9.622, 6.257, 5.863], [5.628, 2.714, 8.681], [5.243, 0.094, 11.81], [3.718, 4.721, 11.49], [5.575, 1.558, 11.343], [0.784, 2.546, 5.343], [5.471, 4.987, 5.394], [0.204, 5.222, 5.162], [9.85, 6.064, 7.481], [7.854, 7.636, 12.009], [7.222, 2.624, 9.006], [2.642, 2.696, 15.02], [6.724, 6.075, 7.455], [7.828, 5.369, 8.349], [10.303, 4.335, 9.445], [3.684, 4.092, 10.033], [1.594, 6.713, 10.667], [9.876, 7.841, 5.516], [8.093, 5.905, 5.353], [6.008, 9.328, 11.137], [2.8, 4.302, 5.282], [1.184, 4.244, 7.355], [7.808, 6.574, 13.3], [7.688, 3.108, 10.495], [1.427, 6.391, 9.081], [2.766, 2.182, 8.738], [8.134, 10.258, 12.192], [4.036, 3.243, 8.726], [8.071, 6.012, 9.734], [3.598, 0.368, 7.567], [8.024, 10.09, 8.311], [1.431, 9.972, 13.765], [3.717, 10.118, 11.581], [4.524, 2.376, 5.877], [1.084, 0.961, 5.646], [5.212, 10.276, 5.561], [9.383, 9.387, 5.757], [7.599, 9.053, 11.233], [7.951, 1.782, 13.862], [2.735, 3.928, 12.598], [1.238, 4.073, 5.743], [2.177, 0.593, 8.356], [4.113, 4.438, 7.534], [6.194, 0.744, 16.244], [6.049, 7.687, 5.547], [1.797, 8.273, 10.939], [2.629, 0.649, 5.165], [8.227, 9.322, 9.749], [7.305, 10.277, 17.039], [6.734, 9.429, 7.547], [9.28, 9.691, 7.362], [1.032, 0.646, 7.233], [7.881, 3.81, 8.015], [3.176, 5.326, 14.634], [1.107, 8.354, 13.849], [10.432, 10.447, 5.064], [4.257, 4.004, 5.977], [6.8, 0.179, 18.577], [5.77, 0.17, 13.485], [2.22, 9.798, 11.1], [1.775, 10.349, 9.659], [0.467, 5.274, 8.375], [3.427, 3.794, 14.098], [9.367, 6.714, 13.948], [1.352, 0.01, 12.242], [6.55, 6.152, 5.86], [5.449, 9.797, 22.124], [7.915, 8.378, 20.781], [2.9, 9.92, 22.237], [3.638, 0.764, 17.094], [10.456, 4.125, 14.216], [0.122, 1.024, 20.238], [4.504, 1.289, 15.158], [10.422, 9.948, 22.28], [9.751, 1.374, 21.927], [3.206, 8.378, 16.444], [10.479, 7.997, 20.025], [8.837, 0.315, 17.015], [9.518, 4.711, 21.794], [1.275, 10.145, 18.579], [2.751, 10.468, 14.616], [9.889, 5.473, 17.83], [0.907, 6.275, 15.697], [0.216, 4.859, 20.255], [3.011, 6.578, 22.165], [7.939, 4.526, 20.61], [6.811, 6.823, 16.569], [0.515, 3.037, 22.074], [8.384, 6.404, 22.255], [6.671, 9.982, 20.554], [6.426, 3.313, 18.346], [4.705, 2.852, 16.542], [5.27, 5.119, 20.095], [9.601, 5.186, 15.794], [5.479, 1.322, 20.318], [10.397, 7.401, 17.992], [4.154, 8.26, 21.675], [1.844, 3.033, 20.548], [9.736, 8.566, 14.944], [2.667, 8.287, 20.261], [1.556, 9.984, 20.631], [0.992, 1.349, 16.512], [4.206, 1.074, 21.928], [2.081, 9.932, 16.778], [1.725, 6.832, 18.289], [9.576, 8.053, 21.832], [0.324, 6.463, 22.136], [8.95, 7.29, 16.394], [2.744, 4.825, 20.32], [8.882, 2.545, 19.147], [5.732, 1.764, 22.936], [5.353, 1.621, 18.197], [6.871, 8.75, 16.964], [8.602, 2.983, 22.636], [6.88, 6.352, 20.737], [2.548, 2.687, 17.166], [7.99, 0.894, 21.206], [1.177, 2.8, 18.617], [4.274, 4.961, 21.829], [8.302, 4.239, 18.337], [9.5, 3.2, 16.66], [3.826, 2.833, 18.866], [5.448, 8.337, 20.073], [3.43, 3.038, 21.998], [8.031, 9.652, 14.694], [7.236, 6.138, 18.622], [7.666, 4.951, 16.328], [5.503, 6.79, 22.112], [2.684, 1.169, 20.406], [1.638, 6.488, 20.567], [10.193, 1.433, 18.208], [0.045, 0.024, 14.414], [5.962, 4.316, 22.616], [0.364, 8.824, 16.575], [4.807, 4.572, 18.217], [6.8, 6.917, 14.493], [2.813, 6.457, 16.493], [6.791, 2.831, 21.696], [1.198, 5.882, 13.58], [6.49, 3.204, 12.412], [2.924, 6.144, 11.415], [9.144, 4.82, 11.055], [4.903, 6.162, 16.944], [2.891, 4.641, 17.371], [7.806, 5.039, 12.757], [9.965, 2.094, 14.936], [5.185, 4.788, 12.042], [4.834, 2.918, 13.928]]}, "structure_after_r2SCAN": {"cell_angstrom": [10.5, 10.5, 28.0], "elements": "Si Si O O Si O Si O Si Si O O O O O O Si O O Si O O Si O O O O O Si O O O O Si O O Si Si O O Si O Si Si O O Si Si O O O O O O Si O O O O O O O Si O O Si O Si Si O O Si O O O O O O Hf O Hf O O O Hf O O O O O O O Hf O O Hf O O O Hf O Hf Hf Hf Hf O Hf O Hf Hf O Hf O O O O O Hf O O Hf Hf O O Hf Hf O O O O O O O O O Hf Hf O O O Hf O Hf Hf Lu Lu O Lu O O O Lu O O", "tags": "0101000011100001110111100100111111100110000111000101011000111001111011102221111221112111112212221111212212212112212121122121211112111222112111121111111111", "positions_angstrom": [[4.026, 0.804, 6.034], [7.365, 0.267, 13.618], [7.85, 9.579, 5.187], [0.239, 6.134, 11.524], [6.425, 9.243, 5.945], [7.815, 1.216, 8.401], [9.622, 6.257, 5.863], [5.628, 2.714, 8.681], [5.094, 0.175, 11.792], [3.567, 4.702, 11.517], [5.295, 1.679, 11.357], [0.784, 2.546, 5.343], [5.471, 4.987, 5.394], [0.204, 5.222, 5.162], [9.85, 6.064, 7.481], [7.578, 7.701, 11.986], [7.208, 2.607, 9.029], [2.241, 2.701, 15.022], [6.724, 6.075, 7.455], [7.786, 5.354, 8.393], [10.283, 4.345, 9.447], [3.661, 4.11, 10.04], [1.493, 6.723, 10.676], [9.876, 7.841, 5.516], [8.093, 5.905, 5.353], [5.916, 9.521, 10.994], [2.8, 4.302, 5.282], [1.184, 4.244, 7.355], [7.572, 6.596, 13.23], [7.622, 3.036, 10.546], [1.399, 6.404, 9.082], [2.765, 2.189, 8.719], [8.029, 10.291, 12.196], [4.035, 3.252, 8.744], [8.03, 5.946, 9.796], [3.598, 0.368, 7.567], [8.024, 10.09, 8.311], [1.22, 9.933, 13.791], [3.598, 10.08, 11.65], [4.524, 2.376, 5.877], [1.084, 0.961, 5.646], [5.212, 10.276, 5.561], [9.383, 9.387, 5.757], [7.47, 9.126, 11.203], [7.811, 1.81, 13.858], [2.529, 3.891, 12.554], [1.238, 4.073, 5.743], [2.177, 0.593, 8.356], [4.113, 4.438, 7.534], [5.879, 0.716, 16.286], [6.049, 7.687, 5.547], [1.667, 8.285, 10.941], [2.629, 0.649, 5.165], [8.201, 9.337, 9.754], [6.911, 10.194, 17.12], [6.734, 9.429, 7.547], [9.28, 9.691, 7.362], [1.032, 0.646, 7.233], [7.865, 3.802, 8.049], [2.833, 5.289, 14.651], [0.889, 8.321, 13.876], [10.432, 10.447, 5.064], [4.257, 4.004, 5.977], [6.325, 0.048, 18.632], [5.652, 0.208, 13.428], [2.11, 9.8, 11.133], [1.761, 10.386, 9.676], [0.467, 5.274, 8.375], [3.098, 3.762, 14.106], [9.11, 6.763, 13.904], [1.206, -0.012, 12.264], [6.55, 6.152, 5.86], [4.982, 9.721, 22.184], [7.448, 8.302, 20.841], [2.432, 9.845, 22.297], [3.296, 0.752, 17.162], [10.171, 4.191, 14.121], [-0.339, 0.968, 20.289], [4.217, 1.275, 15.227], [9.955, 9.873, 22.34], [9.284, 1.298, 21.987], [2.867, 8.342, 16.537], [10.018, 7.938, 20.076], [8.463, 0.147, 17.199], [9.051, 4.636, 21.854], [0.863, 10.066, 18.632], [2.516, 10.44, 14.667], [9.496, 5.483, 17.857], [0.566, 6.263, 15.73], [-0.288, 4.78, 20.29], [2.543, 6.502, 22.225], [7.472, 4.45, 20.67], [6.451, 6.764, 16.505], [0.047, 2.961, 22.134], [7.917, 6.328, 22.315], [6.203, 9.906, 20.614], [6.076, 3.258, 18.371], [4.34, 2.827, 16.563], [4.816, 5.042, 20.15], [9.279, 5.16, 15.799], [5.012, 1.246, 20.378], [10.016, 7.41, 18.017], [3.687, 8.184, 21.735], [1.377, 2.957, 20.608], [9.457, 8.556, 14.962], [2.2, 8.212, 20.321], [1.088, 9.908, 20.691], [0.668, 1.279, 16.556], [3.739, 0.998, 21.988], [1.756, 9.901, 16.866], [1.317, 6.788, 18.333], [9.109, 7.977, 21.892], [-0.143, 6.388, 22.196], [8.603, 7.271, 16.38], [2.277, 4.75, 20.38], [8.497, 2.492, 19.092], [5.264, 1.688, 22.996], [4.972, 1.587, 18.274], [6.458, 8.686, 16.913], [8.134, 2.908, 22.696], [6.413, 6.276, 20.797], [2.197, 2.678, 17.217], [7.522, 0.818, 21.266], [0.814, 2.727, 18.654], [3.806, 4.885, 21.889], [7.948, 4.236, 18.387], [9.294, 3.211, 16.578], [3.482, 2.818, 18.904], [4.965, 8.266, 20.132], [2.963, 2.962, 22.058], [7.796, 9.667, 14.7], [6.744, 6.031, 18.634], [7.346, 4.901, 16.357], [5.035, 6.714, 22.171], [2.217, 1.094, 20.466], [1.17, 6.412, 20.626], [9.832, 1.353, 18.242], [-0.178, -0.001, 14.4], [5.495, 4.241, 22.676], [0.059, 8.786, 16.591], [4.507, 4.559, 18.234], [6.543, 6.85, 14.435], [2.446, 6.429, 16.57], [6.324, 2.755, 21.756], [0.929, 5.965, 13.61], [6.294, 3.214, 12.498], [2.81, 6.14, 11.412], [9.105, 4.681, 11.109], [4.554, 6.114, 16.903], [2.559, 4.624, 17.445], [7.625, 5.068, 12.67], [9.903, 2.149, 14.88], [4.993, 4.793, 12.165], [4.514, 2.88, 13.98]]}, "run_times": ["melt and quench of 2 cells with the learned potential PET-MAD, 64 runs (154 atoms): 1,735 to 4,875 s each on 4 vCPUs (AMD EPYC, Intel Xeon).", "r²SCAN relaxation, 128 runs (154 atoms): 93 to 988 s each on 16 vCPUs (AMD EPYC, Intel Xeon).", "HSE06 single point, 4 runs (154 atoms): 385 to 633 s each on 16 vCPUs (AMD EPYC, Intel Xeon)."]}